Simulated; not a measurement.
{"formula": "BaPdSi2", "space_group": "Cmcm", "property": "orbital make-up of the electronic states", "method": {"name": "r²SCAN, with Löwdin's projections of the states", "program": "our DFT code", "known_error": "In our tests on 61 crystals, our DFT code and VASP agreed within 0.05 eV on a centre and 1 point on a share nine times in ten, but another choice of orbitals often changes a share by 10 to 60% of itself, and typically moves a centre by 0.1 eV, or by 0.3 for an early metal's d and 0.7 for a metal's p."}, "notes": ["Our DFT code projects the states on free atoms' orbitals, made orthogonal by Löwdin's method, and our own script averages over energy, so counts and shares are approximate.", "A shell's centre is the mean energy of the middle 80% of its filled states, over all its element's atoms, and its marks are the means around their 10% and 90% points. Its count includes its share of the bonds, so a formally empty shell has one too.", "Energies are from the Fermi level, and states are counted down to −12 eV, or −17 for Ba 5p and Si 3p. A shell may have gaps between its marks, so its centre is a mean and needn't be a level. Weight in a distant band can pull a mark far out, and the centre too.", "Densities of states are of both spins, and are converged to about 5%, except beside narrow peaks and in dips. Those at the Fermi level are averaged over about 0.1 eV, so beside a steep edge they take in its tail.", "The rest of the states lies in shells that aren't named, such as most elements' outer s, or in no orbital, as between the atoms. Most metals' empty p shells aren't projected on, so their neighbours' counts and shares take in part of that weight.", "The empty d shell of Ba is projected on for the shares, and not for the counts.", "The d shell of Ba is wide enough to take in part of the neighbours' states, so its weight at the Fermi level can be too high.", "These states are calculated without spin–orbit coupling, which would split Ba 5p."], "structure": {"cell": {"a": 4.682, "b": 18.111, "c": 4.172}, "sites": [["Ba", "4c", 0, 0.1068, 0.25], ["Pd", "4c", 0, 0.3181, 0.25], ["Si", "4c", 0, 0.4629, 0.25], ["Si", "4c", 0, 0.7505, 0.25]], "relaxed_in": "r²SCAN", "starting_structure": "a guess, made by putting other elements into a known structure and scaling its cell"}, "values": {"filled_shells": {"Ba 5p": {"electrons_per_atom": 6.0, "centre_eV": -13.09, "lower_mark_eV": -13.4, "upper_mark_eV": -11.4}, "Pd 4d": {"electrons_per_atom": 9.3, "centre_eV": -3.7, "lower_mark_eV": -5.2, "upper_mark_eV": -2.1}, "Si 3p": {"electrons_per_atom": 3.1, "centre_eV": -2.72, "lower_mark_eV": -7.1, "upper_mark_eV": -0.5}}, "states_at_the_fermi_level_per_eV_per_atom": 0.55, "mean_states_per_eV_per_atom_in_ranges_from_the_fermi_level": {"−1.5 to 0 eV": 0.52, "−0.3 to 0 eV": 0.52, "0 to 0.3 eV": 0.49, "0 to 1.5 eV": 0.37}, "shares_at_the_fermi_level_percent": {"Si 3p": 49, "Ba 5d": 24, "Pd 4d": 15, "the rest": 12}, "states_at_the_fermi_level_per_eV_per_atom_of_its_element": {"Ba 5d": 0.53, "Pd 4d": 0.33, "Si 3p": 0.54}}, "ground_state": {"method": "r²SCAN", "program": "our DFT code", "energy_above_hull_meV_per_atom": 106, "magnetic_order": "none"}, "notes_on_the_results": {"notes": ["Within 1.5 eV of the Fermi level the density of states, per eV and atom and averaged over about 0.1 eV, is highest (0.58) at the lower end of that range. Within 1.5 eV of the Fermi level it is lowest (0.26) at the upper end of that range.", "The remaining notes are on the crystal's structure and ground state.", "Another structure of this formula, one from OQMD in space group Pmmn, lies 86 meV per atom below the crystal."]}, "run_times": {"this_property": ["Our DFT code, r²SCAN single point with density of states, 2 runs (8 atoms, 576 k-points, 3,600-point k-mesh for the density of states): 55 to 81 s each on 16 vCPUs (Intel Xeon).", "Of these, the runs added for the analysis of the shells (methods run: r²SCAN) used 22 vCPU-minutes.", "Of these, the runs added for the analysis of the Fermi level (methods run: r²SCAN) used 15 vCPU-minutes.", "A calculation may also rest on runs that weren't added for it."]}}